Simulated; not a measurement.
{"formula": "TmCd", "space_group": "Pm-3m", "property": "sound speeds, the Debye temperature, and rough estimates of the thermal conductivity", "method": {"name": "Christoffel's equation for sound, starting from the crystal as relaxed in revTPSS", "program": "VASP 6.6.1", "run_in": "revTPSS", "by_quantity": ["Debye temperature, longitudinal speed of sound, transverse speed of sound: revTPSS, from the elastic constants"], "in_general": "The elastic constants, from strained cells in the ground state's own method, give the speeds and the Debye temperature. Cahill's model gives the conductivity of a glass, and Slack's formula a rough one for the crystal, with no scattering calculated and the anharmonicity guessed from Poisson's ratio. In our test on 51 measured crystals, with r²SCAN's elastic constants, Slack's was typically off by a factor of 2.6, either way. The ground state's own program gives the stresses. Our own scripts fit the elastic constants to them, and apply the published formulas.", "caveats": ["Our PAW files hold the 4f electrons of Tm in the core, as those of a trivalent ion, so its 4f moments and levels are left out unless a method treats that shell by name."]}, "values": {"longitudinal_sound_speed_of_a_polycrystal_in_km/s": 3.4, "shear_sound_speed_of_a_polycrystal_in_km/s": 1.83, "Debye_mean_of_the_sound_speeds_in_km/s": 1.99, "highest_sound_speed_in_any_direction_in_km/s": 3.81, "lowest_sound_speed_in_any_direction_in_km/s": 1.25, "acoustic_impedance_of_a_polycrystal_in_MRayl": 32.9, "Debye_temperature_from_the_elastic_constants_in_K": 204, "least_lattice_thermal_conductivity_at_300_K_by_Cahill's_model_in_W/(m_K)": 0.45, "lattice_thermal_conductivity_at_300_K_by_Slack's_formula_in_W/(m_K)": null}, "structure": {"cell": {"a": 3.642}, "sites": [["Tm", "1a", 0, 0, 0], ["Cd", "1b", 0.5, 0.5, 0.5]], "relaxed_in": "revTPSS", "starting_structure": "a measured one from the Crystallography Open Database"}, "notes_on_the_results": {"notes": ["Sound, from the elastic constants by VASP's revTPSS: in a polycrystal 3.40 km/s lengthwise and 1.83 in shear, from a bulk modulus of 68.6 GPa, a shear modulus of 32.4 GPa and a density of 9.67 g/cm³. Its acoustic impedance is 32.9 MRayl.", "The three waves' speeds in km/s are 3.03, 2.35 and 2.35 along a. Over all directions they range from 1.25 to 3.81.", "Debye temperature: 204 K, from a mean speed of 1.99 km/s, which is over the single crystal's directions and weights the slowest waves most.", "Cahill's model gives 0.45 W/(m K) at 300 K for the conductivity that its lattice would have as a glass, which is roughly the least that it could have.", "In revTPSS it is a metal, whose electrons carry and scatter heat, so Slack's estimate is left out."]}, "run_times": {"this_calculation": ["The learned potential PET-OMat, finite-difference Hessian to precondition DFT's relaxation, 2 runs (2 atoms): 1 s each on 4 vCPUs (AMD EPYC).", "VASP, revTPSS relaxation in a fixed cell for the elastic constants, 2 runs (2 atoms, 22×22×22 k-mesh, 1 step): 3.0 to 3.5 min each on 16 vCPUs (AMD EPYC).", "Together these used 1.7 vCPU-hours."]}}